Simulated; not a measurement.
{"formula": "Mg6CuZn", "space_group": "I4/mmm", "property": "Bader charges", "method": {"name": "r²SCAN, with Bader's analysis of the density", "program": "our DFT code", "known_error": "In our tests on over 100 crystals, our DFT code's and VASP's mean charges of an element differed by 0.01 e in the median, and by about 0.3 e at most, in perchlorates, where our DFT code's match a calculation with all the electrons."}, "notes": ["Sites are numbered by element in the order of the structure's list, and are given only where an element's atoms differ by 0.05 e or more.", "A Bader charge is not an oxidation state: in a salt it's usually smaller, and in an alloy it also counts how the atoms share the space.", "Our own script averages the atoms' charges, and gives any maximum of the density on a bond between two like atoms of a non-metal or metalloid to those atoms.", "Electrons between the atoms, as in an electride, count as an atom's unless the density has a maximum there."], "values": {"mean_charges_e": {"Mg": 0.72, "Cu": -2.19, "Zn": -2.13}, "charges_of_unlike_sites_e": {"Mg1": -0.38, "Mg2": 1.27}, "mean_basin_volumes_Å3": {"Mg": 14.9, "Cu": 32.3, "Zn": 33.1}}, "structure": {"cell": {"a": 4.522, "c": 15.166}, "sites": [["Mg", "4e", 0, 0, 0.2493], ["Mg", "8g", 0, 0.5, 0.1045], ["Cu", "2a", 0, 0, 0], ["Zn", "2b", 0, 0, 0.5]], "relaxed_in": "r²SCAN", "starting_structure": "a calculated one from the Alexandria database"}, "ground_state": {"method": "r²SCAN", "program": "our DFT code", "energy_above_hull_meV_per_atom": 56, "magnetic_order": "none"}, "run_times": {"this_property": ["Our DFT code, r²SCAN single point with Bader charges (8 atoms, 576 k-points): 21 s on 4 vCPUs (AMD EPYC)."]}}